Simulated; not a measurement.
{"material": "amorphous W₆₈Ti₁₇Al₁₅", "nominal_atomic_percent": {"Al": 15.0, "Ti": 17.0, "W": 68.0}, "how_its_cells_were_made": "The learned potential PET-MAD-S 1.6 cooled 6 melts of about 100 atoms (starting temperature 3000 to 3300 K) at 33 to 110 K/ps, with its pressure corrected to DFT's, to 45% of their starting temperature, and then to 300 K in a few ps. VASP, in r²SCAN at one k-point, without spin, then relaxed each glass's atoms and volume at 0 K. So fast a quench leaves more disorder than a real glass has, and the composition may really crystallise or unmix.", "cell": "Number 1 of 6. One cell's values scatter about the glass's.", "atoms_in_the_cell": {"Al": 14, "Ti": 17, "W": 66}, "structure": {"method": "A learned potential's quench, relaxed in r²SCAN by VASP.", "cubic_cell_side_angstrom": 11.633, "positions_angstrom": {"Al": [[10.53, 1.24, 9.75], [8.17, 10.86, 1.13], [9.67, 9.45, 2.99], [3.07, 7.95, 1.88], [4.67, 0.8, 7.12], [4.11, 2.02, 4.84], [7.82, 2.75, 3.66], [11.28, 4.67, 9.59], [7.91, 5.43, 0.11], [0.02, 8.28, 4.12], [5.79, 0.45, 0.65], [9.72, 2.52, 5.36], [4.28, 5.5, 2.89], [7.96, 9.47, 9.79]], "Ti": [[6.14, 2.89, 11.22], [8.95, 3.36, 10.06], [2.86, 7.55, 8.66], [7.86, 1.98, 1.17], [0.25, 11.15, 3.1], [1.28, 2.49, 9.93], [3.91, 9.7, 7.15], [2.13, 3.56, 2.97], [1.22, 1.66, 4.67], [6.84, 1.3, 5.71], [2.78, 0.38, 8.84], [1.79, 5.02, 7.74], [5.38, 11.52, 9.68], [4.58, 5.68, 8.87], [6.04, 9.49, 11.5], [10.63, 0.15, 5.53], [8.75, 8.16, 7.62]], "W": [[8.69, 8.27, 0.46], [4.64, 10.0, 2.05], [11.36, 6.53, 5.94], [11.35, 5.48, 2.9], [9.45, 4.1, 1.65], [1.28, 9.66, 8.32], [7.86, 3.54, 6.81], [6.1, 7.37, 1.61], [11.05, 9.36, 6.37], [7.06, 9.26, 3.25], [4.43, 8.2, 4.14], [1.19, 1.41, 1.22], [2.4, 11.41, 5.91], [2.09, 5.4, 10.28], [10.87, 10.46, 0.76], [9.16, 6.57, 9.68], [2.02, 10.33, 1.19], [1.93, 8.01, 6.16], [8.04, 0.53, 10.34], [3.14, 3.3, 0.54], [5.05, 10.83, 4.92], [10.7, 6.2, 0.15], [9.75, 5.22, 7.41], [6.6, 1.99, 8.62], [3.39, 0.76, 11.4], [6.84, 4.64, 9.27], [0.26, 4.12, 5.25], [0.85, 11.23, 10.49], [0.4, 0.46, 7.73], [2.34, 2.44, 7.09], [1.97, 5.79, 1.16], [8.38, 10.45, 5.52], [10.62, 8.88, 10.23], [5.2, 2.71, 2.31], [9.04, 7.67, 5.08], [1.99, 6.53, 3.87], [0.11, 7.14, 8.62], [5.02, 5.16, 0.07], [3.42, 9.83, 10.26], [4.93, 3.53, 7.1], [9.89, 10.58, 8.33], [5.9, 4.23, 4.83], [10.92, 2.62, 3.07], [6.43, 0.4, 3.16], [1.39, 8.14, 11.01], [6.59, 6.67, 4.23], [6.86, 4.75, 2.34], [0.29, 3.84, 0.57], [6.43, 8.68, 6.0], [4.0, 2.97, 9.49], [6.64, 7.12, 10.35], [3.4, 0.75, 2.61], [11.11, 2.88, 7.56], [2.95, 4.53, 5.39], [6.98, 6.09, 6.91], [6.93, 10.84, 7.65], [9.21, 0.45, 3.26], [4.36, 6.69, 6.33], [5.55, 8.44, 8.59], [2.35, 9.65, 3.87], [10.27, 1.4, 0.77], [8.89, 6.78, 2.5], [4.09, 7.46, 11.1], [0.27, 8.19, 1.64], [8.97, 1.23, 7.59], [8.89, 5.04, 4.61]]}}, "density": {"method": "The volume that VASP's r²SCAN gave after the learned potential's quench.", "known_error": "Against 31 measured amorphous metals it was 3% high on average, and its root-mean-square error in a change was 9%.", "g_per_cm3": 14.1}, "resistivity": {"method": "Calculated by the Kubo–Greenwood formula, in r²SCAN without spin, by our plane-wave PAW DFT code, at 500 eV on a shifted 3×3×3 mesh. The formula's delta function is broadened to a half-width of 0.1 eV at 1/e of its height. The conductivity is averaged over the axes. The structure is VASP's relaxed one, with no thermal motion, so the temperature enters only by the Fermi function. Spin–orbit coupling, localisation beyond the cell, and a real sample's impurities, voids and surfaces are left out.", "known_error": "It narrowly missed our bar on 93 measured amorphous metals with under 40% of Mn, Fe and Co. It was about 10% low on average, and the root-mean-square error of the logarithm was 26% (32% among films), against 53% for one constant. By a split made afterwards, the 71 that are based on transition metals give 21% against 28%, with 83% of clearly different pairs in the right order, where our bar is 85%. All ten that measure over 300 µΩ cm came out at 0.4 to 0.7 of that. Only one of the 93 held nitrogen, and none was a boride or phosphide of an early transition metal.", "cautions": ["Some of these results are doubtful; see the notes after them."], "at_300_k_microohm_cm": 174.0, "at_other_broadenings_microohm_cm": {"0.05 eV": 181.0, "0.2 eV": 166.0, "0.4 eV": 159.0}, "notes_on_the_results": {"cautions": ["In this cell, the program found no broadening at which the conductivity is level at 300 K.", "Among the checked alloys that were calculated at 100 to 200 µΩ cm, one constant did as well as this method (22%), so a small difference from another such alloy may not be real."]}}, "density_of_states": {"method": "Our sums over the same levels, in r²SCAN without spin, by our plane-wave PAW DFT code, each broadened by exp(−x²/s²) with s = 0.15 eV, and counting both spins.", "known_error": "It wasn't checked against measurements. A measured Sommerfeld coefficient is larger than the bare one, by the electrons' coupling to vibrations and spins.", "at_the_fermi_level_per_ev_and_atom": 0.66}, "run_times": ["r²SCAN ground state and Kubo–Greenwood sums in our DFT code (97 atoms): 215 s on 16 vCPUs (AMD EPYC)."]}